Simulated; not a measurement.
{"formula": "TlAuTc2O8", "space_group": "C2/m", "property": "band gap", "method": {"name": "HSE06, without phonons or spin–orbit coupling, but for the values that name the coupling", "program": "dft", "known_error": "In our tests on 150 semiconductors to which it gave 1 to 4 eV, HSE06 missed the measured gap by 0.3 eV on average, and was up to about 1 eV too narrow in ionic ones."}, "notes": ["HSE06's band edges were sought on its k-mesh, at points where the ground state's bands lie at or near their edges, and where its own levels pointed to a narrower gap. So a place that symmetry doesn't fix is usually taken from those bands, and is only rough.", "The change that spin–orbit coupling makes to the gap is from HSE06 made self-consistent with it.", "In our tests on 16 gaps under 4 eV, HSE06 with the coupling was 0.2 eV narrower than measured on average, and it can be 1 eV narrower in an ionic crystal.", "Coordinates of k are in the reciprocal axes of the conventional cell."], "structure": {"cell": {"a": 10.956, "b": 5.568, "c": 6.776, "beta": 113.43}, "sites": [["Tl", "2a", 0, 0, 0], ["Au", "2d", 0, 0.5, 0.5], ["Tc", "4i", 0.2099, 0, 0.6883], ["O", "4i", 0.1775, 0, 0.4182], ["O", "4i", 0.3776, 0, 0.8306], ["O", "8j", 0.1351, 0.2489, 0.7494]], "relaxed_in": "r²SCAN+rVV10", "starting_structure": "a calculated one from the Alexandria database"}, "values": {"band_gap_eV": 1.59, "gap_type": "indirect", "valence_top_at": "zone-boundary point k = (0.5, 0.5, −0.5)", "conduction_bottom_at": "near k = (0, 0.44, 0.5)", "least_direct_gap_eV": 1.63, "least_direct_gap_at": "near k = (0, 0.48, 0.5)", "band_gap_with_spin_orbit_eV": 1.46, "least_direct_gap_with_spin_orbit_eV": 1.49}, "ground_state": {"method": "r²SCAN+rVV10", "program": "dft", "energy_above_hull_meV_per_atom": 75, "band_gap_eV": 0.88, "band_gap_with_spin_orbit_eV": 0.78, "magnetic_order": "none"}, "run_times": {"this_property": ["HSE06 single point with band energies, 2 runs (12 atoms): 10 s (3×3×3 k-mesh, bands at 3 k-points) and 12 s (72 k-points, bands at 5 k-points) on 16 vCPUs.", "HSE06+SOC single point with band energies (12 atoms, 3×3×3 k-mesh, bands at 3 k-points): 98 s on 16 vCPUs (Intel Xeon).", "Together these used 32 vCPU-minutes."]}}